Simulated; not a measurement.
{"material": "amorphous HfSiO₄", "defect": "interstitial Fe", "method": "These results are calculated by density functional theory, in the hybrid HSE06 unless a key names another functional. The film is modelled by 6 periodic cells, with no surface, which were chosen from 8 for a low energy, a wide gap and few dangling bonds. First the learned potential PET-MAD-S 1.6 quenched them from the melt at about 70 K/ps, with springs to keep hot anions from pairing. r²SCAN then aged each by keeping whichever of over 100 local disturbances lowered it, and r²SCAN+rVV10 relaxed it to zero stress. Plain r²SCAN then relaxed its atoms once more. Each site is a random hollow of a cell. The film only relaxes about the defect, and isn't melted or annealed with it, so an impurity that was there during growth may be bonded otherwise. The search can move the defect by a bond or more, and to another place at each charge. Our plane-wave PAW DFT code relaxed each charge at fixed volume and spin, first in r²SCAN (500 eV) from distorted starts and from the neighbouring charges' structures, and then in HSE06 (450 eV) from the best of those, at Γ. Spin–orbit coupling and zero-point motion are left out. Charged cells have Kumagai and Oba's correction, and vertical levels that of Gake et al., both in our own code, with the film's dielectric constants from perturbation theory in r²SCAN, at Γ in one to three of its cells. A carrier that is trapped away from the defect gets a point charge of its own, even in a neutral cell. With a distant carrier the correction is rough, and can be off by more than the error stated below.", "known_error": "In our tests, mostly on vacancies, H and main-group guests in oxides and nitrides, a site's thermodynamic level in HSE06 moved by 0.05 eV in VASP at the same structures (root mean square), by 0.2 in a cell four times as large, and by 0.2 with 60% more starts, which moved a mean of six sites by 0.1. Most hardly moved, and a few by 1 eV or more. Those starts moved HSE06's vertical levels by 0.4 eV, and formation energies in both HSE06 and r²SCAN by 0.2, apart from two sites in Si₃N₄. Where we compared them, HSE06's gaps of such cells lay from about 1.5 eV under measured ones (SiO₂ and AlN) to about 1 over (Nb₂O₅), so whether a level near an edge is in a real film's gap isn't settled.", "check_against_measurements": "In HSE06, eleven vertical levels in amorphous oxides were 0.9 eV from measured absorption, photoemission and detrapping energies (root mean square), which misses our bar of 0.6, though an absorption also has the attraction that these leave out. The error in a change was 1.2 eV, against 2.1 for predicting none. HSE06's thermodynamic levels in two silicate glasses failed against redox potentials in melts: under 80% of pairs were in order, and changes were worse than predicting none. A melt compensates each charge and these cells don't, and the errors follow the defect's charge, by about 1 eV for each unit.", "definitions": "A level is the Fermi level at which two relaxed charges are equal in energy, whatever barrier lies between them. A vertical level keeps the atoms of its first charge, and has no attraction between electron and hole. Each method's edges are its own highest filled and lowest empty levels of the same cell with nothing added. They can be tail states, and they and the film's own traps can lie on the miscoordinated atoms that a fast quench leaves. U is the level at which a charge gains an electron less that at which it loses one. It is given only at sites where every carrier is on or beside the defect, and the spin on the Fe changes in both steps with no bond between anions made or broken, so its mean needn't be the difference of the mean levels. A carrier counts as spread if under about half of it lies in a sphere of 15 atoms' volume. So small a cell can't hold a shallow, hydrogen-like state. A state with no unpaired electron is spin-restricted. Each method has its own state of each charge, which is the lowest that it found, except that one with a spread carrier has to be 0.7 eV lower to count, and one with a carrier trapped elsewhere 0.5 eV. Charges that weren't tried can be lower, as the film itself can trap further carriers. A bond is any contact within 0.45 Å of the covalent radii's sum that no third atom bridges at over 80°. But two cations, or two anions, that have two N or O neighbours in common count as bonded only if they share a filled orbital near the gap. Formation energies have the Fermi level at the method's own valence edge, and exchange atoms with bcc Fe. They leave out what the glass itself gained, where undoing the defect shows a gain. If the Fe held all the change, its formal valence would be the charge.", "charges_tried": ["+3", "+2", "+1", "0"], "charges_left_out_as_too_large_for_the_cell": ["+4"], "sites": 6, "levels": [{"charges": "+3/+2", "above_valence_edge_in_hse06_ev": {"mean": 0.79, "standard_deviation": 0.5, "sites": 6}, "below_conduction_edge_in_hse06_ev": {"mean": 5.15, "standard_deviation": 0.48, "sites": 6}, "above_valence_edge_by_site_in_hse06_ev": [0.32, 0.63, 1.12, 1.6, 0.32, 0.73], "above_valence_edge_in_r2scan_ev": {"mean": 0.35, "standard_deviation": 0.44, "sites": 6}}, {"charges": "+2/+1", "above_valence_edge_in_hse06_ev": {"mean": 3.96, "standard_deviation": 0.34, "sites": 6}, "below_conduction_edge_in_hse06_ev": {"mean": 1.98, "standard_deviation": 0.32, "sites": 6}, "above_valence_edge_by_site_in_hse06_ev": [3.55, 4.13, 4.17, 4.11, 3.52, 4.29], "above_valence_edge_in_r2scan_ev": {"mean": 2.88, "standard_deviation": 0.37, "sites": 6}}, {"charges": "+1/0", "above_valence_edge_in_hse06_ev": {"mean": 5.1, "standard_deviation": 0.24, "sites": 6}, "below_conduction_edge_in_hse06_ev": {"mean": 0.84, "standard_deviation": 0.29, "sites": 6}, "above_valence_edge_by_site_in_hse06_ev": [5.02, 4.88, 5.06, 5.0, 5.03, 5.58], "above_valence_edge_in_r2scan_ev": {"mean": 4.12, "standard_deviation": 0.32, "sites": 6}}], "vertical_levels": [{"from_charge": "+3", "to_charge": "+2", "above_valence_edge_in_hse06_ev": {"mean": 2.19, "standard_deviation": 0.59, "sites": 6}, "below_conduction_edge_in_hse06_ev": {"mean": 3.75, "standard_deviation": 0.59, "sites": 6}, "above_valence_edge_by_site_in_hse06_ev": [1.57, 1.76, 2.63, 3.0, 1.71, 2.5]}, {"from_charge": "+2", "to_charge": "+3", "above_valence_edge_in_hse06_ev": {"mean": -0.69, "standard_deviation": 0.35, "sites": 6}, "below_conduction_edge_in_hse06_ev": {"mean": 6.63, "standard_deviation": 0.35, "sites": 6}, "above_valence_edge_by_site_in_hse06_ev": [-1.0, -0.52, -0.93, -0.15, -1.01, -0.54], "notes_on_hse06": ["At all 6 sites it lies within the valence band."]}, {"from_charge": "+2", "to_charge": "+1", "above_valence_edge_in_hse06_ev": {"mean": 5.14, "standard_deviation": 0.25, "sites": 6}, "below_conduction_edge_in_hse06_ev": {"mean": 0.79, "standard_deviation": 0.24, "sites": 6}, "above_valence_edge_by_site_in_hse06_ev": [4.7, 5.34, 5.13, 5.32, 5.05, 5.34]}, {"from_charge": "+1", "to_charge": "+2", "above_valence_edge_in_hse06_ev": {"mean": 2.56, "standard_deviation": 0.45, "sites": 6}, "below_conduction_edge_in_hse06_ev": {"mean": 3.38, "standard_deviation": 0.46, "sites": 6}, "above_valence_edge_by_site_in_hse06_ev": [2.29, 2.34, 3.02, 2.43, 2.05, 3.2]}, {"from_charge": "0", "to_charge": "+1", "above_valence_edge_in_hse06_ev": {"mean": 3.1, "standard_deviation": 0.33, "sites": 6}, "below_conduction_edge_in_hse06_ev": {"mean": 2.84, "standard_deviation": 0.35, "sites": 6}, "above_valence_edge_by_site_in_hse06_ev": [3.47, 2.66, 3.35, 3.31, 2.77, 3.04]}], "u_by_charge_in_hse06_ev": {"+2": {"mean": 3.18, "standard_deviation": 0.38, "sites": 6}, "+1": {"mean": 1.13, "standard_deviation": 0.33, "sites": 6}}, "states_in_hse06": [{"charge": "+3", "sites_by_where_its_carriers_lie": {"on or beside the defect": 6}, "sites_where_it_is_the_lowest_of_the_charges_tried_somewhere_in_the_gap": 6, "sites_by_unpaired_electrons": {"5": 6}, "sites_by_element_with_most_spin": {"Fe": 6}, "spin_on_the_added_Fe_where_the_state_has_unpaired_electrons": {"mean": 4.29, "standard_deviation": 0.02, "sites": 6}, "bonds_of_the_added_Fe": {"O": {"mean_number": 4.5, "mean_length_angstrom": 2.0}}, "formation_energy_in_r2scan_ev": {"mean": -3.99, "standard_deviation": 0.91, "sites": 6}}, {"charge": "+2", "sites_by_where_its_carriers_lie": {"on or beside the defect": 6}, "sites_where_it_is_the_lowest_of_the_charges_tried_somewhere_in_the_gap": 6, "sites_by_unpaired_electrons": {"4": 6}, "sites_by_element_with_most_spin": {"Fe": 6}, "spin_on_the_added_Fe_where_the_state_has_unpaired_electrons": {"mean": 3.73, "standard_deviation": 0.03, "sites": 6}, "bonds_of_the_added_Fe": {"O": {"mean_number": 3.8, "mean_length_angstrom": 2.07}}, "formation_energy_in_r2scan_ev": {"mean": -3.65, "standard_deviation": 0.6, "sites": 6}}, {"charge": "+1", "sites_by_where_its_carriers_lie": {"on or beside the defect": 6}, "sites_where_it_is_the_lowest_of_the_charges_tried_somewhere_in_the_gap": 6, "sites_by_unpaired_electrons": {"3": 6}, "sites_by_element_with_most_spin": {"Fe": 6}, "spin_on_the_added_Fe_where_the_state_has_unpaired_electrons": {"mean": 3.07, "standard_deviation": 0.03, "sites": 6}, "bonds_of_the_added_Fe": {"O": {"mean_number": 3.0, "mean_length_angstrom": 2.1}}, "formation_energy_in_r2scan_ev": {"mean": -0.77, "standard_deviation": 0.31, "sites": 6}}, {"charge": "0", "sites_by_where_its_carriers_lie": {"on or beside the defect": 6}, "sites_where_it_is_the_lowest_of_the_charges_tried_somewhere_in_the_gap": 6, "sites_by_unpaired_electrons": {"4": 4, "2": 2}, "sites_by_element_with_most_spin": {"Fe": 6}, "spin_on_the_added_Fe_where_the_state_has_unpaired_electrons": {"mean": 3.39, "standard_deviation": 0.59, "sites": 6}, "bonds_of_the_added_Fe": {"O": {"mean_number": 2.5, "mean_length_angstrom": 2.15}, "Hf": {"mean_number": 0.5, "mean_length_angstrom": 2.86}}, "formation_energy_in_r2scan_ev": {"mean": 3.35, "standard_deviation": 0.32, "sites": 6}}], "film": {"cells": 6, "atoms_in_a_cell": {"Hf": 18, "O": 72, "Si": 18}, "atoms_of_all_its_cells_by_number_of_bonds_in_r2scan": {"Hf": {"5": 20, "6": 59, "7": 25, "8": 4}, "O": {"2": 219, "3": 196, "4": 17}, "Si": {"4": 107, "5": 1}}, "density_in_r2scan_rvv10_g_per_cm3": 5.42, "static_dielectric_constant_in_r2scan": 9.19, "electronic_dielectric_constant_in_r2scan": 3.09, "gap_in_hse06_ev": 5.94, "gap_in_r2scan_ev": 4.77, "cells_found_to_trap_one_hole_stably_with_nothing_added_in_hse06": "6 of 6", "level_of_that_hole_above_valence_edge_in_hse06_ev": {"mean": 0.82, "standard_deviation": 0.19, "sites": 6}, "cells_found_to_trap_one_electron_stably_with_nothing_added_in_hse06": "6 of 6", "level_of_that_electron_above_valence_edge_in_hse06_ev": {"mean": 5.36, "standard_deviation": 0.13, "sites": 6}}, "run_times": ["a batch of r²SCAN relaxations in our DFT code, 163 runs (108 to 109 atoms): 13 to 1,441 s each on 16 vCPUs (AMD EPYC, Intel Xeon).", "a batch of HSE06 relaxations in our DFT code, 39 runs (108 to 109 atoms): 52 to 2,134 s each on 16 vCPUs (AMD EPYC, Intel Xeon).", "a batch of HSE06 single points in our DFT code, 6 runs (109 atoms): 573 to 882 s each on 16 vCPUs (AMD EPYC)."]}